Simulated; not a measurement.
{"formula": "Fe2Pd5Zn", "space_group": "Pbam", "property": "Bader charges", "method": {"name": "r²SCAN, with Bader's analysis of the density", "program": "our DFT code", "known_error": "In our tests on over 100 crystals, our DFT code's and VASP's mean charges of an element differed by 0.01 e in the median, and by about 0.3 e at most, in perchlorates, where our DFT code's match a calculation with all the electrons."}, "notes": ["Sites are numbered by element in the order of the structure's list, and are given only where an element's atoms differ by 0.05 e or more.", "A Bader charge is not an oxidation state: in a salt it's usually smaller, and in an alloy it also counts how the atoms share the space.", "Our own script averages the atoms' charges, and gives any maximum of the density on a bond between two like atoms of a non-metal or metalloid to those atoms.", "Electrons between the atoms, as in an electride, count as an atom's unless the density has a maximum there.", "The remaining notes are on the crystal's structure and ground state.", "r²SCAN puts the magnetic metals Cr, Fe and Co too low in energy beside many of their compounds, so one that has been made can seem unstable, most of all where that element is among its competing phases.", "r²SCAN can give a metal moments that are too large, or that the real one lacks, and can choose the wrong order."], "values": {"mean_charges_e": {"Fe": 0.79, "Pd": -0.41, "Zn": 0.46}, "charges_of_unlike_sites_e": {"Pd1": -0.42, "Pd2": -0.43, "Pd3": -0.38}, "mean_basin_volumes_Å3": {"Fe": 10.8, "Pd": 16.1, "Zn": 10.9}}, "structure": {"cell": {"a": 5.356, "b": 10.551, "c": 4.011}, "sites": [["Fe", "4g", 0.1915, 0.1355, 0], ["Pd", "2b", 0, 0, 0.5], ["Pd", "4g", 0.198, 0.3877, 0], ["Pd", "4h", 0.0699, 0.7414, 0.5], ["Zn", "2d", 0, 0.5, 0.5]], "relaxed_in": "r²SCAN", "starting_structure": "a calculated one from the Alexandria database"}, "ground_state": {"method": "r²SCAN", "program": "our DFT code", "energy_above_hull_meV_per_atom": 3, "magnetic_order": "antiferromagnetic"}, "run_times": {"this_property": ["Our DFT code, r²SCAN single point with Bader charges (32 atoms, 200 k-points, spin-polarised): 2.8 min on 16 vCPUs (Intel Xeon)."]}}